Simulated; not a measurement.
{"formula": "Ca3Zn8In", "space_group": "R3m", "property": "relaxed structure and formation energy", "method": {"name": "r²SCAN", "program": "dft", "known_error": "On alloys and other crystals with few anions or none in our tests, it missed measured formation enthalpies by 0.05 eV per atom and volumes by 1.5% on average. Its competing phases and elements may have used any of our builds. Put on one zero, their energies agreed within 0.13 meV per atom in nine of ten, but about one magnetic run in fifty ended in another state."}, "notes": ["A learned potential took the relaxation's first steps, and DFT finished it. No distortion of lower symmetry was looked for, except any that an order of spins or orbitals brings, so the crystal may be unstable against one.", "The hull is built from a list of measured and predicted phases of these elements, in the same method. Most of those were relaxed by a learned potential and then loosely by DFT, which in a few left the potential's cell as it was.", "The states at the Fermi level are averaged over about 0.1 eV.", "A label such as Ca1 counts that element's sites, in the structure's order.", "The formation energy is relative to fcc Ca, hcp Zn and tetragonal In.", "Our list of phases has no other structure of this formula, so none was compared."], "values": {"formation_energy_eV_per_atom": -0.238, "energy_above_hull_meV_per_atom": 91, "cohesive_energy_eV_per_atom": 1.94, "band_gap_eV": 0.0, "states_at_fermi_level_per_eV_per_atom": 0.38, "unenhanced_sommerfeld_coefficient_mJ_per_K2_per_mol_of_atoms": 0.89, "density_g_per_cm3": 5.52, "volume_Å3_per_atom": 18.99, "magnetic_order": "none", "dimensions_of_bonding": 3, "is_polar": true, "nearest_neighbours_Å": {"Zn–Zn": 2.68, "Zn–In": 3.12, "Ca–Zn": 3.14}, "neighbours": {"Ca1": "12 Zn (3 at 3.17, 3 at 3.19 and 6 at 3.21 Å), 3 In at 3.30 Å and 1 Ca at 3.34 Å", "Ca2": "12 Zn (6 at 3.18, 3 at 3.19 and 3 at 3.20 Å) and 4 Ca (1 at 3.34 and 3 at 3.37 Å)", "Ca3": "12 Zn (6 at 3.14, 3 at 3.21 and 3 at 3.24 Å), 1 In at 3.33 Å and 3 Ca at 3.37 Å", "Zn1": "6 Zn (3 at 2.70 and 3 at 2.74 Å), 3 In at 3.18 Å and 3 Ca at 3.19 Å [icosahedron]", "Zn2": "6 Zn (3 at 2.68 and 3 at 2.74 Å) and 6 Ca (3 at 3.20 and 3 at 3.21 Å) [icosahedron]", "Zn3": "6 Zn (3 at 2.70, 1 at 2.74 and 2 at 2.75 Å), 1 In at 3.12 Å and 5 Ca (2 at 3.18, 2 at 3.21 and 1 at 3.24 Å) [icosahedron]", "Zn4": "6 Zn (1 at 2.68, 2 at 2.71 and 3 at 2.74 Å), 4 Ca (2 at 3.14, 1 at 3.17 and 1 at 3.19 Å) and 2 In at 3.24 Å [icosahedron]", "In": "12 Zn (3 at 3.12, 3 at 3.18 and 6 at 3.24 Å) and 4 Ca (3 at 3.30 and 1 at 3.33 Å)"}, "lowest_mixture_of_other_formulas": [{"formula": "CaZn5", "space_group": "P6/mmm", "share_of_atoms": 0.5, "formation_energy_eV_per_atom": -0.263, "structure_is_from": "the Materials Project"}, {"formula": "CaZn2", "space_group": "Imma", "share_of_atoms": 0.25, "formation_energy_eV_per_atom": -0.318, "structure_is_from": "the Materials Project"}, {"formula": "CaZnIn", "space_group": "Pnma", "share_of_atoms": 0.25, "formation_energy_eV_per_atom": -0.47, "structure_is_from": "OQMD"}], "energy_above_that_mixture_meV_per_atom": 91}, "structure": {"cell": {"a": 5.451, "c": 26.574}, "sites": [["Ca", "3a", 0, 0, 0], ["Ca", "3a", 0, 0, 0.1255], ["Ca", "3a", 0, 0, 0.5042], ["Zn", "3a", 0, 0, 0.3142], ["Zn", "3a", 0, 0, 0.8145], ["Zn", "9b", 0.1651, 0.8349, 0.3972], ["Zn", "9b", 0.166, 0.834, 0.8965], ["In", "3a", 0, 0, 0.6293]], "relaxed_in": "r²SCAN", "before_relaxation": {"source": "a calculated one from the Alexandria database", "space_group": "R3m", "cell": {"a": 5.547, "c": 26.814}, "sites": [["Ca", "3a", 0, 0, 0], ["Ca", "3a", 0, 0, 0.1268], ["Ca", "3a", 0, 0, 0.506], ["Zn", "3a", 0, 0, 0.3152], ["Zn", "3a", 0, 0, 0.8151], ["Zn", "9b", 0.1654, 0.8346, 0.3984], ["Zn", "9b", 0.1662, 0.8338, 0.8976], ["In", "3a", 0, 0, 0.6303]]}}, "notes_on_the_results": {"notes": ["No lower state came from starting with parallel or opposed spins."]}, "run_times": {"relaxation_and_ground_state": ["The learned potential PET-MAD, first guess at the structure, which DFT may not use (12 atoms): 14 s on 4 vCPUs (AMD EPYC).", "r²SCAN single point, 9 runs (12 atoms): from 12 s (196 k-points, light settings) to 25 s (196 k-points, spin-polarised, light settings) on 4 vCPUs (AMD EPYC), summing to 3.2 min.", "r²SCAN single point, 2 runs (24 atoms, 98 k-points, spin-polarised, light settings): 10 to 13 s each on 16 vCPUs (AMD EPYC).", "r²SCAN relaxation (12 atoms, 196 k-points, 5 steps): 13 s on 16 vCPUs (AMD EPYC).", "r²SCAN single point with band energies (12 atoms, 196 k-points, bands at 98 k-points): 16 s on 16 vCPUs (AMD EPYC).", "Together these used 28 vCPU-minutes."]}}